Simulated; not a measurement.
{"formula": "KSb", "space_group": "P2_1/c", "property": "Bader charges", "method": {"name": "r²SCAN+rVV10, with Bader's analysis of the density", "program": "our DFT code", "known_error": "In our tests on over 100 crystals, our DFT code's and VASP's mean charges of an element differed by 0.01 e in the median, and by about 0.3 e at most, in perchlorates, where our DFT code's match a calculation with all the electrons."}, "notes": ["A Bader charge is not an oxidation state: in a salt it's usually smaller, and in an alloy it also counts how the atoms share the space.", "Our own script averages the atoms' charges, and gives any maximum of the density on a bond between two like atoms of a non-metal or metalloid to those atoms.", "The values leave out spin–orbit coupling.", "The remaining notes are on the crystal's structure and ground state.", "Without spin–orbit coupling, a narrow gap in r²SCAN+rVV10 of a compound of Sb, Te, Hg or Tl can be too wide as well as too narrow."], "caution": "The crystal's structure or ground state is in some doubt; see the notes after the results.", "structure": {"cell": {"a": 7.149, "b": 6.932, "c": 13.352, "beta": 115.02}, "sites": [["K", "4e", 0.2205, 0.0992, 0.3313], ["K", "4e", 0.2403, 0.6675, 0.5325], ["Sb", "4e", 0.3175, 0.1677, 0.6217], ["Sb", "4e", 0.3207, 0.5995, 0.2869]], "relaxed_in": "r²SCAN+rVV10", "starting_structure": "a measured one from the Crystallography Open Database"}, "values": {"mean_charges_e": {"K": 0.76, "Sb": -0.76}, "mean_basin_volumes_Å3": {"K": 24.1, "Sb": 50.8}}, "ground_state": {"method": "r²SCAN+rVV10", "program": "our DFT code", "energy_above_hull_meV_per_atom": 0, "magnetic_order": "none"}, "notes_on_the_results": {"notes": ["The remaining notes are on the crystal's structure and ground state.", "Learned potentials relaxed some other structures of this formula and put them higher, and DFT didn't calculate them, so one may still be lower."]}, "run_times": {"this_property": ["Our DFT code, r²SCAN+rVV10 single point with Bader charges (16 atoms, 72 k-points): 16 s on 16 vCPUs (AMD EPYC)."]}}